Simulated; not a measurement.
{"formula": "NH4AgMoSe4", "space_group": "P1", "property": "refractive index and optical absorption", "method": {"name": "r²SCAN+rVV10 by independent particles, moved to HSE06's gap, without excitons, local fields, phonons or spin–orbit coupling", "program": "dft", "known_error": "In our tests on 54 crystals with direct gaps over 1.2 eV, it missed the refractive index measured below the gap by 3% on average, while Abbe numbers were about a quarter too high, and absorption near the edge was often only half the measured."}, "notes": ["Local fields would lower the index and the absorption most for light polarised perpendicular to its chains.", "The onsets share the error of HSE06's gap. In our tests on nine compounds of Cu with an early transition metal, HSE06 was usually too wide, by 0.3 eV on average, and in two such oxides of Ag it was within 0.25.", "Coordinates of k are in the reciprocal axes of the conventional cell.", "The remaining notes are on the crystal's structure and ground state.", "r²SCAN+rVV10 puts Cu's and Ag's filled d levels too high, so such a compound's gap is typically 0.6 to 1.1 eV too narrow, and can close."], "structure": {"cell": {"a": 5.89, "b": 6.455, "c": 6.544, "alpha": 76.78, "beta": 63.09, "gamma": 63.06}, "sites": [["Ag", "1a", 0, 0, 0], ["Mo", "1a", 0.4996, 0.9991, 0.0013], ["N", "1a", 0.7535, 0.5023, 0.4976], ["H", "1a", 0.6268, 0.4133, 0.5708], ["H", "1a", 0.6568, 0.6599, 0.5752], ["H", "1a", 0.7959, 0.533, 0.3243], ["H", "1a", 0.9361, 0.404, 0.5176], ["Se", "1a", 0.1677, 0.9087, 0.3296], ["Se", "1a", 0.4112, 0.0886, 0.6672], ["Se", "1a", 0.5058, 0.3296, 0.0822], ["Se", "1a", 0.9186, 0.6669, 0.9203]], "relaxed_in": "r²SCAN+rVV10", "starting_structure": "a calculated one from the Open Quantum Materials Database"}, "values": {"refractive_index_at_long_wavelengths": 2.87, "electronic_permittivity": 8.25, "refractive_index_at_589_nm": 3.16, "refractive_index_at_589_nm_by_polarisation": {"nearly perpendicular to the ac plane": 2.86, "at 16° from a": 3.27, "at 42° from c": 3.49}, "birefringence_at_long_wavelengths": 0.074, "birefringence_at_589_nm": 0.627, "abbe_number": null, "onset_of_direct_absorption_at_1_per_μm_eV": 1.74, "onset_above_band_gap_eV": 0.34, "onset_of_direct_absorption_at_10_per_μm_eV": 1.82, "direct_absorption_at_589_nm_per_μm": 35, "efficiency_of_an_ideal_solar_cell_0.5_μm_thick_by_direct_absorption_percent": 21.4}, "ground_state": {"method": "r²SCAN+rVV10", "program": "dft", "energy_above_hull_meV_per_atom": 43, "magnetic_order": "none"}, "notes_on_the_results": {"notes": ["Every transition is moved up by 0.48 eV, which makes the least direct gap 1.74 eV, as in HSE06. The band gap in HSE06 is 1.40 eV, and without phonons nothing is absorbed between the two.", "The transition across r²SCAN+rVV10's least direct gap, at the zone-boundary point k = (0.5, 0.5, 0.5), is weak: its Kane energy 2|p|²/m is 0.64 eV, as a mean over polarisations. The first transition at that point whose mean Kane energy is 1 eV or more lies 1.51 eV higher. But absorption is strong just above that gap, so the transition across the least direct gap doesn't describe the edge.", "The polarisations' onsets lie close together: their spread, from where one reaches 1 per μm to where all do, is 0.05 eV.", "Up to 9 eV, the mean ε₂, smoothed by 0.1 eV, has peaks of 10 at 2.1 eV, 8.2 at 3.7 eV, 6.2 at 5.8 eV and 4.6 at 7.8 eV.", "Light of 589 nm lies above the direct gap, so the index there is the real part of a complex one, which we haven't tested and which can change fast with the wavelength. The mean index doesn't rise from 656 nm to 486, where it is 4.14 and 2.46, so it has no Abbe number.", "Sunlight (AM1.5G) offers 33.0 mA/cm² above the band gap of 1.40 eV, of which a film 500 nm thick on a mirror, with no reflection at its front, absorbs 21.4 by direct transitions. With only the radiative loss of a perfect absorber with that gap, a film's efficiency would be 21.4%. With so indirect a gap a real film also absorbs with a phonon's help, as silicon does, and could be far more efficient."]}, "run_times": {"this_property": ["HSE06 single point with band energies (11 atoms, 80 k-points, bands at 6 k-points): 30 s on 16 vCPUs (Intel Xeon).", "HSE06 single point (11 atoms, 80 k-points): 35 s on 16 vCPUs (Intel Xeon).", "r²SCAN+rVV10 single point with independent-particle optics (11 atoms, 180 k-points, 90-point k-mesh for the optics, 98 bands, k·p interpolation between the k-points): 33 s on 16 vCPUs (Intel Xeon).", "r²SCAN+rVV10 single point with independent-particle optics (11 atoms, 180 k-points, 1 k-point for the optics, 21 empty bands): 22 s on 16 vCPUs (Intel Xeon).", "Together these used 32 vCPU-minutes."]}}